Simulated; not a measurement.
{"formula": "LaN", "space_group": "Fm-3m", "property": "Bader charges", "method": {"name": "r²SCAN, with Bader's analysis of the density", "program": "our DFT code", "known_error": "In our tests on over 100 crystals, our DFT code's and VASP's mean charges of an element differed by 0.01 e in the median, and by about 0.3 e at most, in perchlorates, where our DFT code's match a calculation with all the electrons."}, "notes": ["A Bader charge is not an oxidation state: in a salt it's usually smaller, and in an alloy it also counts how the atoms share the space.", "Our own script averages the atoms' charges, and gives any maximum of the density on a bond between two like atoms of a non-metal or metalloid to those atoms."], "caution": "The crystal's structure or ground state is in some doubt; see the notes after the results.", "values": {"mean_charges_e": {"La": 1.81, "N": -1.81}, "mean_basin_volumes_Å3": {"La": 20.0, "N": 17.3}}, "structure": {"cell": {"a": 5.305}, "sites": [["La", "4a", 0, 0, 0], ["N", "4b", 0.5, 0.5, 0.5]], "relaxed_in": "r²SCAN", "starting_structure": "a measured one from the Crystallography Open Database"}, "ground_state": {"method": "r²SCAN", "program": "our DFT code", "energy_above_hull_meV_per_atom": 0, "magnetic_order": "none"}, "notes_on_the_results": {"notes": ["The remaining notes are on the crystal's structure and ground state.", "Learned potentials relaxed some other structures of this formula and put them higher, and DFT didn't calculate them, so one may still be lower.", "In r²SCAN, a gap as narrow as this crystal's is often half the real one, or less."]}, "run_times": {"this_property": ["Our DFT code, r²SCAN single point with Bader charges (2 atoms, 1,024 k-points): 2 s on 4 vCPUs (AMD EPYC)."]}}